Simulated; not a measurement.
{"material": "amorphous SiO₂/largely crystalline HfO₂ with an oxide layer of 50% Li and 50% Ti", "family": "dipole layers between amorphous silica and largely crystalline hafnia", "design": {"dopant": "Li", "codopant": "Ti", "share": 50}, "added_cations_1e14_per_cm2": {"Li": 3.63, "Ti": 3.63}, "method": "Learned potentials made this structure. NEP89 quenched the two films, and PET-MAD relaxed them, and then, with every mass set to 25 u, melted the middle of the stack at 5000 K, held it at 3200 K for 4.5 ps, cooled it to 1400 K in 9 ps and then to 100 K, and relaxed it. r²SCAN at 500 eV (PAW, Γ point, dipole correction) then relaxed it for up to 12 steps, towards 0.12 eV/Å. Atoms tagged 0 stayed where the potentials put them, and those tagged 2 moved as one body. The undoped stacks' and crystalline oxides' values were calculated beforehand in the DFT code, with the same PAW files. A threshold shift is the vacuum step of a blank, which is the same stack with a layer of HfO₂, less this stack's.", "check_against_measurements": "This method missed its check: for six elements, differences between mean shifts were 0.32 V off, where 0.25 was allowed and predicting no change gives 0.44. That supports a large change's direction, and not its size. The other quantities are unchecked. No measured shift was compared for Li. Measured with Ti alone, in other stacks: about +0.25 V for 1 nm of its oxide (Maeng et al., Applied Physics Letters 96, 082905, 2010).", "limits": "There is no silicon channel, gate metal or fixed charge, and the layer was put at the interface by hand. The potentials have no explicit long-range electrostatics. PET-MAD's energies favour large dipoles more than r²SCAN's do, so it probably exaggerates differences between layers. The slab's free faces can set its gap. The melt's height is fixed by an assumed volume for each oxide, which the added thickness mostly repeats.", "note": "This is one small glass. Its step scatters from glass to glass by 0.6 to 1.2 V, depending on the layer, so only the mean of many is a prediction. A state's shares are as the DFT code divides it among the atoms, and another division would give other shares.", "zero_of_the_shifts": "The blank only adds HfO₂ to HfO₂, which should shift nothing, yet its vacuum step lies 0.26 ± 0.05 V from that of the stack with no layer, for an unknown cause. So the zero of these shifts is unsure by about that much, and those from the blank were mostly more negative than the measured ones.", "threshold_shift_of_all_cells_V": {"mean": -0.652, "standard_error": 0.075, "cells": 128, "mean_from_the_stack_with_no_layer": -0.387}, "r2SCAN": {"vacuum_step_hafnia_less_silica_eV": 1.046, "slab_gap_eV": 3.091, "highest_filled_state_shares": {"O": 0.95, "Si": 0.0, "Hf": 0.04, "Ti": 0.0, "Li": 0.01}, "lowest_empty_state_shares": {"O": 0.19, "Si": 0.0, "Hf": 0.05, "Ti": 0.76, "Li": 0.0}, "threshold_shift_V": -2.461, "largest_force_left_eV_per_angstrom": 0.086, "dopants": {"Li": {"effective_coordination_number": 3.14, "oxygen_bond_angstrom": 2.039, "share_of_its_oxygens_on_Si": 0.29, "share_of_its_oxygens_on_Hf": 0.64}, "Ti": {"effective_coordination_number": 4.45, "oxygen_bond_angstrom": 1.867, "share_of_its_oxygens_on_Si": 0.24, "share_of_its_oxygens_on_Hf": 0.65}}, "Si_O_Si_bridges": 45, "oxygens_on_one_Si": 6, "O_O_bonds": 0}, "structure_from_the_learned_potentials": {"cell_angstrom": [10.5, 10.5, 28.0], "elements": "O O O O O Si Si O Si Si Si O Si Si O O O Si O Si Si O O Si Si Si O O O O O Si O O O O O O O O Si O O O Si O O O O O O O O Si O O O Si Si O Si Si Si O Si O Si O O O O O Hf O O O Hf O Hf O O O O O O O Hf O O O Hf Hf O O O O Hf O O O O O O Hf Hf O Hf O Hf O O Hf O O Hf Hf O O Hf O Hf O Hf O Hf O Hf O O Hf O Hf O O Hf O O O O O O O Hf Hf O O O O Ti O O Ti Ti O O Li Ti Li O Li Li O", "tags": "101011000000111100101101001100010011001110100001010111001011010010110110211222221212112212212221212111111112222111222112211211122212121221211211111111111111111111", "positions_angstrom": [[10.015, 7.377, 10.598], [6.463, 9.793, 5.141], [8.315, 6.045, 12.058], [7.145, 3.904, 5.522], [7.515, 3.713, 14.306], [9.419, 0.753, 8.946], [5.062, 9.721, 5.979], [4.737, 3.018, 6.065], [2.286, 0.317, 6.059], [1.471, 7.931, 7.328], [6.609, 5.971, 8.414], [3.157, 4.156, 7.795], [1.949, 5.043, 11.877], [9.632, 5.903, 11.162], [1.295, 8.151, 8.912], [2.503, 4.091, 12.99], [5.326, 6.929, 8.04], [5.747, 4.28, 6.257], [2.332, 6.565, 11.987], [3.699, 2.698, 7.255], [0.461, 8.65, 10.203], [4.211, 1.991, 11.261], [3.79, 0.089, 5.423], [6.129, 3.545, 13.45], [8.681, 3.822, 6.09], [6.807, 9.943, 8.408], [10.04, 9.984, 9.76], [3.981, 8.186, 10.898], [4.597, 8.189, 5.869], [6.177, 4.528, 7.808], [0.676, 4.201, 8.434], [3.643, 1.534, 9.835], [8.748, 3.639, 7.71], [8.982, 10.395, 5.202], [0.29, 5.157, 12.029], [6.675, 5.919, 10.001], [1.889, 9.407, 6.77], [8.011, 6.479, 7.694], [9.724, 2.204, 9.633], [7.72, 0.742, 8.898], [2.122, 3.87, 9.05], [4.516, 2.015, 8.474], [6.104, 1.996, 12.987], [9.978, 0.842, 7.418], [9.97, 1.032, 5.802], [5.452, 10.163, 7.518], [8.366, 7.775, 5.379], [2.237, 2.291, 9.523], [2.732, 6.909, 7.076], [1.502, 8.965, 11.411], [0.962, 0.732, 5.195], [3.794, 0.99, 13.828], [3.78, 10.436, 9.77], [2.786, 8.077, 12.014], [9.45, 2.54, 5.443], [2.49, 1.681, 6.932], [5.967, 7.091, 12.371], [7.912, 9.303, 5.72], [4.848, 9.481, 10.591], [6.229, 9.223, 9.733], [9.066, 6.73, 6.434], [6.741, 5.906, 11.64], [4.341, 6.862, 6.73], [4.889, 5.607, 5.825], [4.78, 1.158, 12.603], [9.337, 5.275, 5.752], [9.741, 3.702, 8.983], [5.279, 10.225, 11.964], [0.046, 7.358, 6.764], [2.404, 4.718, 10.35], [9.234, 4.831, 9.99], [7.828, 9.237, 7.354], [9.537, 9.457, 21.319], [1.49, 5.996, 19.013], [3.774, 4.481, 16.955], [0.15, 0.707, 21.039], [6.868, 7.707, 22.41], [5.717, 2.457, 22.849], [4.278, 2.455, 21.33], [2.909, 9.449, 22.792], [9.151, 9.377, 19.228], [0.465, 5.958, 22.855], [1.108, 7.562, 17.042], [5.718, 5.96, 22.849], [3.297, 8.32, 13.508], [9.314, 2.559, 19.22], [6.869, 4.208, 22.415], [2.908, 5.952, 22.803], [4.063, 9.411, 19.106], [0.15, 4.205, 21.042], [9.534, 2.457, 21.322], [2.476, 7.819, 18.715], [2.872, 0.706, 20.844], [5.398, 4.205, 21.033], [2.909, 2.448, 22.808], [5.337, 9.231, 15.294], [9.536, 5.957, 21.318], [3.966, 2.524, 19.158], [0.465, 2.454, 22.859], [9.393, 0.859, 17.232], [6.753, 5.83, 18.973], [2.14, 9.849, 15.407], [6.461, 6.204, 15.301], [0.132, 2.444, 17.61], [0.019, 5.925, 17.601], [6.22, 4.444, 12.088], [6.175, 7.852, 14.219], [5.399, 7.703, 21.024], [4.28, 5.953, 21.329], [2.875, 7.693, 20.843], [8.156, 2.461, 22.787], [7.848, 7.751, 18.711], [3.7, 7.691, 16.99], [4.042, 5.914, 19.157], [1.617, 7.702, 22.428], [1.616, 4.202, 22.435], [8.125, 4.207, 20.83], [1.561, 9.565, 18.844], [5.248, 5.876, 17.526], [8.125, 0.711, 20.83], [6.866, 0.708, 22.412], [6.229, 7.642, 17.454], [2.714, 0.787, 18.718], [8.156, 9.458, 22.78], [2.66, 4.204, 18.693], [1.077, 4.23, 17.268], [5.118, 9.34, 17.274], [2.873, 4.195, 20.851], [0.466, 9.455, 22.856], [4.282, 9.454, 21.321], [6.824, 2.277, 18.625], [1.618, 0.703, 22.43], [1.457, 2.466, 19.127], [0.153, 7.708, 21.034], [7.748, 4.04, 18.741], [5.718, 9.457, 22.842], [8.157, 5.961, 22.782], [9.273, 6.049, 19.163], [8.127, 7.705, 20.827], [4.119, 0.718, 17.015], [6.5, 4.296, 16.999], [5.396, 0.707, 21.028], [8.114, 0.716, 18.722], [2.284, 7.861, 15.278], [6.796, 9.81, 18.265], [4.878, 3.957, 14.359], [2.27, 2.686, 15.23], [9.014, 7.603, 17.047], [9.352, 7.653, 15.193], [2.249, 5.825, 14.986], [1.586, 1.157, 17.054], [3.106, 4.197, 14.857], [7.728, 4.828, 15.668], [9.341, 5.82, 15.153], [0.428, 7.818, 14.384], [0.016, 9.649, 17.784], [2.898, 0.927, 15.524], [5.197, 2.476, 17.706], [9.023, 4.206, 17.122], [6.454, 2.617, 8.776], [0.486, 5.707, 14.101], [8.033, 8.411, 14.242]]}, "structure_after_r2SCAN": {"cell_angstrom": [10.5, 10.5, 28.0], "elements": "O O O O O Si Si O Si Si Si O Si Si O O O Si O Si Si O O Si Si Si O O O O O Si O O O O O O O O Si O O O Si O O O O O O O O Si O O O Si Si O Si Si Si O Si O Si O O O O O Hf O O O Hf O Hf O O O O O O O Hf O O O Hf Hf O O O O Hf O O O O O O Hf Hf O Hf O Hf O O Hf O O Hf Hf O O Hf O Hf O Hf O Hf O Hf O O Hf O Hf O O Hf O O O O O O O Hf Hf O O O O Ti O O Ti Ti O O Li Ti Li O Li Li O", "tags": "101011000000111100101101001100010011001110100001010111001011010010110110211222221212112212212221212111111112222111222112211211122212121221211211111111111111111111", "positions_angstrom": [[10.0, 7.434, 10.602], [6.463, 9.793, 5.141], [8.295, 6.09, 12.032], [7.145, 3.904, 5.522], [7.471, 4.11, 14.296], [9.384, 0.787, 8.933], [5.062, 9.721, 5.979], [4.737, 3.018, 6.065], [2.286, 0.317, 6.059], [1.471, 7.931, 7.328], [6.609, 5.971, 8.414], [3.157, 4.156, 7.795], [1.969, 5.288, 11.818], [9.619, 5.947, 11.155], [1.266, 8.176, 8.9], [2.763, 4.466, 12.867], [5.326, 6.929, 8.04], [5.747, 4.28, 6.257], [2.102, 6.862, 11.879], [3.699, 2.698, 7.255], [0.421, 8.712, 10.176], [4.475, 2.161, 11.17], [3.79, 0.089, 5.423], [6.068, 3.788, 13.529], [8.681, 3.822, 6.09], [6.807, 9.943, 8.408], [9.956, 9.991, 9.709], [3.948, 8.312, 10.846], [4.597, 8.189, 5.869], [6.177, 4.528, 7.808], [0.676, 4.201, 8.434], [3.699, 1.649, 9.878], [8.748, 3.639, 7.71], [8.982, 10.395, 5.202], [0.305, 5.224, 12.005], [6.695, 5.92, 9.985], [1.889, 9.407, 6.77], [8.011, 6.479, 7.694], [9.71, 2.225, 9.63], [7.696, 0.782, 8.838], [2.134, 3.967, 9.072], [4.516, 2.015, 8.474], [6.117, 2.209, 13.11], [9.978, 0.842, 7.418], [9.97, 1.032, 5.802], [5.452, 10.163, 7.518], [8.366, 7.775, 5.379], [2.293, 2.421, 9.628], [2.732, 6.909, 7.076], [1.466, 9.214, 11.309], [0.962, 0.732, 5.195], [3.635, 1.373, 13.643], [3.794, 10.556, 9.867], [2.723, 8.309, 11.928], [9.45, 2.54, 5.443], [2.49, 1.681, 6.932], [6.027, 7.401, 12.15], [7.912, 9.303, 5.72], [4.874, 9.59, 10.659], [6.235, 9.315, 9.773], [9.066, 6.73, 6.434], [6.71, 6.067, 11.63], [4.341, 6.862, 6.73], [4.889, 5.607, 5.825], [4.824, 1.375, 12.618], [9.337, 5.275, 5.752], [9.739, 3.726, 8.989], [5.302, 10.355, 12.051], [0.046, 7.358, 6.764], [2.387, 4.964, 10.264], [9.241, 4.872, 9.973], [7.828, 9.237, 7.354], [9.362, 10.109, 21.116], [1.309, 6.606, 18.848], [3.644, 5.07, 16.79], [-0.025, 1.359, 20.837], [6.694, 8.359, 22.207], [5.542, 3.109, 22.646], [4.103, 3.107, 21.127], [2.734, 10.101, 22.589], [8.981, 10.029, 18.999], [0.29, 6.61, 22.652], [1.005, 8.127, 16.855], [5.543, 6.612, 22.646], [3.325, 8.602, 13.378], [9.165, 3.215, 19.0], [6.694, 4.86, 22.212], [2.733, 6.604, 22.6], [3.909, 10.037, 18.875], [-0.024, 4.858, 20.84], [9.359, 3.11, 21.119], [2.337, 8.427, 18.54], [2.697, 1.358, 20.641], [5.222, 4.857, 20.83], [2.734, 3.1, 22.605], [5.288, 9.824, 15.073], [9.361, 6.61, 21.115], [3.797, 3.15, 18.944], [0.29, 3.107, 22.656], [9.191, 1.532, 17.003], [6.572, 6.478, 18.82], [2.03, 10.318, 15.18], [6.322, 6.802, 15.028], [-0.024, 3.06, 17.388], [-0.131, 6.54, 17.436], [6.063, 4.684, 12.156], [6.013, 8.427, 13.93], [5.224, 8.356, 20.821], [4.105, 6.605, 21.126], [2.7, 8.345, 20.641], [7.981, 3.113, 22.584], [7.733, 8.396, 18.502], [3.593, 8.262, 16.788], [3.852, 6.572, 18.962], [1.442, 8.355, 22.226], [1.441, 4.854, 22.232], [7.95, 4.859, 20.627], [1.405, 10.162, 18.656], [5.108, 6.535, 17.38], [7.95, 1.363, 20.627], [6.691, 1.36, 22.21], [6.122, 8.27, 17.252], [2.561, 1.382, 18.518], [7.981, 10.11, 22.577], [2.487, 4.81, 18.516], [0.929, 4.851, 17.063], [4.99, 9.951, 17.036], [2.698, 4.847, 20.648], [0.291, 10.107, 22.653], [4.107, 10.106, 21.118], [6.656, 2.945, 18.421], [1.443, 1.355, 22.228], [1.297, 3.063, 18.889], [-0.022, 8.36, 20.832], [7.586, 4.695, 18.561], [5.542, 10.109, 22.64], [7.982, 6.613, 22.579], [9.093, 6.71, 18.961], [7.952, 8.357, 20.624], [3.933, 1.304, 16.779], [6.355, 4.972, 16.827], [5.22, 1.359, 20.825], [7.932, 1.381, 18.513], [2.161, 8.332, 15.145], [6.627, 10.492, 18.009], [4.841, 4.138, 14.485], [2.095, 3.228, 15.071], [8.894, 8.196, 16.798], [9.193, 8.2, 14.933], [2.174, 6.305, 14.772], [1.379, 1.667, 16.848], [3.067, 4.673, 14.826], [7.589, 5.43, 15.498], [9.192, 6.376, 14.899], [0.324, 8.31, 14.199], [-0.137, 10.347, 17.571], [2.691, 1.438, 15.352], [5.028, 3.175, 17.472], [8.87, 4.893, 16.938], [6.416, 2.65, 8.949], [0.396, 6.237, 13.986], [7.891, 8.943, 13.937]]}, "run_times": ["melt and quench of 2 cells with the learned potential PET-MAD, 64 runs (162 atoms): 2,114 to 5,623 s each on 4 vCPUs (AMD EPYC, Intel Xeon).", "r²SCAN relaxation, 128 runs (162 atoms): 72 to 1,006 s each on 16 vCPUs (AMD EPYC, Intel Xeon).", "HSE06 single point, 4 runs (162 atoms): 407 to 1,090 s each on 16 vCPUs (AMD EPYC, Intel Xeon)."]}